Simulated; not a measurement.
{"formula": "Cu2GaAlTe4", "space_group": "I-4", "property": "surface energy and band edges", "of": {"face": "(0 0 1)", "terminations": ["2 Te, with CuAl at 1.49 Å beneath it as cut", "CuGa, with 2 Te at 1.50 Å beneath it as cut"]}, "method": {"name": "r²SCAN+rVV10 on a slab", "program": "dft"}, "notes": ["The cut breaks 5.5 Cu–Te (2.56 Å) and 5.5 Ga–Te (2.64 Å) bonds per nm², for the two new faces together.", "The slab's two sides differ, so its energy and stress are their means, and any pair of numbers is in the order of the terminations.", "The slab is bare and stoichiometric. A learned potential (PET-OMat) chose its cut.", "The values leave out spin–orbit coupling.", "The remaining notes are on the crystal's structure and ground state.", "r²SCAN+rVV10 puts Cu's and Ag's filled d levels too high, so such a compound's gap is typically 0.6 to 1.1 eV too narrow, and can close.", "With spin–orbit coupling a gap in r²SCAN+rVV10 is usually too narrow, so it needn't be nearer the real one than the gap without."], "caution": "Some of these results are doubtful; see the notes after them.", "structure": {"cell": {"a": 6.009, "c": 11.95}, "sites": [["Cu", "2a", 0, 0, 0], ["Cu", "2c", 0, 0.5, 0.25], ["Ga", "2b", 0, 0, 0.5], ["Al", "2d", 0, 0.5, 0.75], ["Te", "8g", 0.2395, 0.2497, 0.1253]], "relaxed_in": "r²SCAN+rVV10", "starting_structure": "a calculated one from the Open Quantum Materials Database", "slab": {"atoms": 32, "thickness_A": 23.9, "surface_cell": {"a": 6.01, "b": 6.01, "gamma": 90.0}}}, "values": {"mean_surface_energy_J_per_m2": null, "ionisation_energy_eV": null, "electron_affinity_eV": null}, "ground_state": {"method": "r²SCAN+rVV10", "program": "dft", "energy_above_hull_meV_per_atom": 1, "magnetic_order": "none"}, "notes_on_the_results": {"notes": ["As cut, the slab has an electric field inside, from a polar cut or from charge that passes between its sides, and it wasn't relaxed. Another termination of this face needn't have one. Such a field tilts a slab's levels, and makes its energy depend on its thickness. So its figures are unreliable, and none is given as a value."], "on_the_method": {"known_error": "None applies, since it gives no value."}}, "run_times": {"this_property": ["The learned potential PET-OMat, first guess at the structure, which DFT may not use (8 atoms): 8 s on 4 vCPUs (Intel Xeon).", "The learned potential PET-OMat, screening and relaxations of candidate slabs, 3 runs (at most 128 atoms): from 53 s (1 face) to 5.8 min (14 faces) on 16 vCPUs (AMD EPYC), summing to 8.2 min.", "r²SCAN+rVV10 single point, 16 runs (cell with vacuum): from 19 s (24 atoms, 9 k-points) to 4.8 min (24 atoms, 81 k-points) on 16 vCPUs, summing to 14 min.", "r²SCAN+rVV10 single point, 7 runs: from 9 s (8 atoms, 60 k-points) to 2.2 min (8 atoms, 891 k-points) on 4 vCPUs, summing to 4.1 min.", "r²SCAN+rVV10 relaxation in a fixed cell, 7 runs (cell with vacuum): from 30 s (24 atoms, 9 k-points, 4 steps) to 1.8 min (32 atoms, 36 k-points, 5 steps) on 16 vCPUs (AMD EPYC), summing to 5.7 min.", "r²SCAN+rVV10 relaxation in a fixed cell (24 atoms, 9 k-points, cell with vacuum, 5 steps): 2.0 min on 4 vCPUs (Intel Xeon 6975P-C).", "r²SCAN+rVV10 relaxation in a fixed cell (24 atoms, 36 k-points, cell with vacuum, 6 steps): 7 s on one H100 GPU.", "r²SCAN+rVV10 single point with band energies, 3 runs (bands at 20 k-points, cell with vacuum): from 53 s (32 atoms, 12 k-points) to 67 s (40 atoms, 9 k-points) on 16 vCPUs (AMD EPYC), summing to 3.0 min.", "r²SCAN+rVV10 single point with band energies, 2 runs (8 atoms, bands at 1 k-point): 8 s (32 k-points) and 10 s (75 k-points) on 4 vCPUs (AMD EPYC).", "HSE06 single point with band energies (8 atoms, 75 k-points, bands at 4 k-points): 38 s on 16 vCPUs (AMD EPYC).", "HSE06 single point, 4 runs (24 atoms, cell with vacuum): from 5.4 min (4 k-points) to 24 min (16 k-points) on 16 vCPUs (AMD EPYC), summing to 43 min.", "Together these used 20 vCPU-hours and 7 s of an H100.", "These runs were for 5 cuts of its faces together."]}}